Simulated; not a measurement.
{"formula": "Mg4RhPd", "space_group": "P4/mmm", "property": "surface energy and work function", "of": {"face": "(1 0 1)", "termination": "2 Mg, with RhPd at 1.08 Å beneath it as cut"}, "method": {"name": "r²SCAN on a slab", "program": "dft"}, "notes": ["The cut breaks 29.2 Mg–Mg (2.87 to 3.19 Å), 11.7 Mg–Pd (2.72 Å), 11.7 Mg–Rh (2.67 Å) and 2.9 Pd–Pd (3.19 Å) bonds per nm², for the two new faces together.", "The slab is bare and stoichiometric. A learned potential (PET-OMat) chose its cut and starting positions, from which r²SCAN relaxed it."], "caution": "Some of these results are doubtful; see the notes after them.", "values": {"surface_energy_J_per_m2": null, "work_function_eV": null}, "structure": {"cell": {"a": 3.189, "c": 10.238}, "sites": [["Mg", "2g", 0, 0, 0.3512], ["Mg", "2h", 0.5, 0.5, 0.1402], ["Rh", "1a", 0, 0, 0], ["Pd", "1d", 0.5, 0.5, 0.5]], "relaxed_in": "r²SCAN", "starting_structure": "a calculated one from the Alexandria database", "slab": {"atoms": 30, "thickness_A": 15.2, "surface_cell": {"a": 3.19, "b": 10.72, "gamma": 90.0}}}, "ground_state": {"method": "r²SCAN", "program": "dft", "energy_above_hull_meV_per_atom": 8, "magnetic_order": "none"}, "notes_on_the_results": {"notes": ["More than 3.5 Å below the face, neighbouring atoms move 0.6 Å against each other as the slab relaxes, so it may no longer be a piece of this crystal. So its figures are unreliable, and none is given as a value."], "on_the_method": {"known_error": "None applies, since it gives no value."}}, "run_times": {"this_property": ["The learned potential PET-OMat, first guess at the structure, which DFT may not use (6 atoms): 12 s on 4 vCPUs (AMD EPYC).", "The learned potential PET-OMat, screening and relaxations of candidate slabs, 3 runs (at most 112 atoms): from 52 s (1 face) to 4.8 min (13 faces) on 16 vCPUs (AMD EPYC), summing to 7.0 min.", "r²SCAN relaxation in a fixed cell, 5 runs (cell with vacuum): from 39 s (12 atoms, 144 k-points, 4 steps) to 3.3 min (60 atoms, 24 k-points, 5 steps) on 16 vCPUs, summing to 9.3 min.", "r²SCAN single point, 4 runs: from 31 s (6 atoms, 2,023 k-points) to 44 s (6 atoms, 2,244 k-points) on 4 vCPUs (Intel Xeon), summing to 2.7 min.", "r²SCAN single point, 5 runs: from 20 s (12 atoms, 1,071 k-points) to 3.0 min (60 atoms, 51 k-points, cell with vacuum) on 16 vCPUs (Intel Xeon), summing to 7.7 min.", "Together these used 6.6 vCPU-hours.", "These runs were for 5 cuts of its faces together."]}}